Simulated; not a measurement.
{"formula": "LiYSiO4", "space_group": "P2_1/c", "property": "surface energy and band edges", "of": {"face": "(1 2 -1)", "termination": "O, with O at 0.11 Å and 2 O at 0.24 Å beneath it as cut"}, "method": {"name": "r²SCAN on a slab, with HSE06 for the band edges that are marked so", "program": "dft", "known_error": "In our tests on ten faces, ionisation energies were on average 0.4 eV off in HSE06 and 0.8 in r²SCAN, and up to 1.1 and 1.7 too low (MgO), and seven faces' affinities 0.3 and 0.4 eV off on average, and up to 0.9 and 1.2; the surface energy is untested."}, "notes": ["The band edges are the crystal's own, and leave out the face's states in the gap.", "The cut parts a slightly buckled plane of atoms, and a face that ends in the whole plane can have very different values.", "The cut breaks 8.1 Li–O (1.92 to 2.07 Å) and 8.1 Y–O (2.28 to 2.41 Å) bonds per nm², for the two new faces together.", "The slab is bare and stoichiometric. A learned potential (PET-OMat) chose its cut and starting positions, from which r²SCAN relaxed it, with its middle held. A reconstruction may have been missed.", "The remaining notes are on the crystal's structure and ground state.", "The gap in r²SCAN is typically 20 to 30% too narrow, by our tests."], "structure": {"cell": {"a": 5.405, "b": 6.181, "c": 10.835, "beta": 113.59}, "sites": [["Li", "4e", 0.0799, 0.1337, 0.4305], ["Y", "4e", 0.4465, 0.6177, 0.6523], ["Si", "4e", 0.0947, 0.6512, 0.3588], ["O", "4e", 0.1843, 0.6633, 0.9747], ["O", "4e", 0.2252, 0.0713, 0.9447], ["O", "4e", 0.2312, 0.1402, 0.2236], ["O", "4e", 0.2393, 0.6613, 0.2518]], "relaxed_in": "r²SCAN", "starting_structure": "a calculated one from the Materials Project", "slab": {"atoms": 168, "thickness_A": 16.1, "surface_cell": {"a": 9.99, "b": 12.45, "gamma": 84.7}}}, "values": {"surface_energy_J_per_m2": 0.99, "ionisation_energy_eV": 7.52, "electron_affinity_eV": 1.65, "ionisation_energy_hse06_eV": 8.32, "electron_affinity_hse06_eV": 1.34, "gap_at_face_eV": 4.86, "filled_surface_states_above_valence_top_eV": 0.54, "empty_surface_states_below_conduction_bottom_eV": 0.47, "tensile_surface_stress_averaged_over_directions_N_per_m": 1.0, "outer_atoms_move_out_from_slab_middle_A": {"O": -0.07}}, "ground_state": {"method": "r²SCAN", "program": "dft", "energy_above_hull_meV_per_atom": 0, "magnetic_order": "none"}, "notes_on_the_results": {"notes": ["Another cut of this face gives 0.95 J/m²."]}, "run_times": {"this_property": ["The learned potential PET-OMat, first guess at the structure, which DFT may not use (28 atoms): 8 s on 4 vCPUs (Intel Xeon).", "The learned potential PET-OMat, screening and relaxations of candidate slabs, 4 runs: from 2.5 min (at most 128 atoms, 1 face) to 15 min (at most 128 atoms, 15 faces) on 16 vCPUs, summing to 27 min.", "r²SCAN relaxation in a fixed cell (112 atoms, 4 k-points, cell with vacuum, 6 steps): 5 s on one H100 GPU.", "r²SCAN relaxation in a fixed cell (112 atoms, 4 k-points, cell with vacuum, 6 steps): 72 s on 16 vCPUs (Intel Xeon).", "r²SCAN single point, 4 runs: from 20 s (28 atoms, 54 k-points) to 2.5 min (112 atoms, 6 k-points, cell with vacuum) on 4 vCPUs, summing to 5.0 min.", "r²SCAN relaxation in a fixed cell, 8 runs (cell with vacuum): from 19 s (56 atoms, 9 k-points, 6 steps) to 92 s (168 atoms, 4 k-points, 8 steps) on 16 vCPUs, summing to 5.5 min.", "r²SCAN single point, 12 runs (cell with vacuum): from 17 s (56 atoms, 6 k-points) to 1.9 min (168 atoms, 6 k-points) on 16 vCPUs, summing to 7.1 min.", "r²SCAN single point, 2 runs: 16 s (28 atoms, 48 k-points) and 29 s (56 atoms, 6 k-points, cell with vacuum) on 4 vCPUs.", "r²SCAN single point with band energies, 5 runs (cell with vacuum): from 47 s (84 atoms, 16 k-points, bands at 29 k-points) to 3.1 min (168 atoms, 6 k-points, bands at 14 k-points) on 16 vCPUs, summing to 8.2 min.", "r²SCAN single point with band energies, 2 runs (28 atoms, bands at 1 k-point): 19 s (18 k-points) and 24 s (24 k-points) on 4 vCPUs (Intel Xeon).", "HSE06 single point, 6 runs: from 12 s (28 atoms, 18 k-points) to 3.1 min (56 atoms, 6 k-points, cell with vacuum) on 16 vCPUs, summing to 8.9 min.", "Together these used 16 vCPU-hours and 5 s of an H100.", "These runs were for 5 cuts of its faces together."]}}